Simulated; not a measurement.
{"formula": "NbRh4Pt2", "space_group": "P1", "property": "orbital make-up of the electronic states", "method": {"name": "r²SCAN, with Löwdin's projections of the states", "program": "our DFT code", "known_error": "In our tests on 61 crystals, our DFT code and VASP agreed within 0.05 eV on a centre and 1 point on a share nine times in ten, but another choice of orbitals often changes a share by 10 to 60% of itself, and typically moves a centre by 0.1 eV, or by 0.3 for an early metal's d and 0.7 for a metal's p."}, "notes": ["Our DFT code projects the states on free atoms' orbitals, made orthogonal by Löwdin's method, and our own script averages over energy, so counts and shares are approximate.", "A shell's centre is the mean energy of the middle 80% of its filled states, over all its element's atoms, and its marks are the means around their 10% and 90% points. Its count includes its share of the bonds, so a formally empty shell has one too.", "Energies are from the Fermi level, and states are counted down to −12 eV, or −17 for Nb 4d. A shell may have gaps between its marks, so its centre is a mean and needn't be a level. Weight in a distant band can pull a mark far out, and the centre too.", "Densities of states are of both spins, and are converged to about 5%, except beside narrow peaks and in dips. Those at the Fermi level are averaged over about 0.1 eV, so beside a steep edge they take in its tail.", "The rest of the states lies in shells that aren't named, such as most elements' outer s, or in no orbital, as between the atoms. Most metals' empty p shells aren't projected on, so their neighbours' counts and shares take in part of that weight.", "These states are calculated without spin–orbit coupling, which would split Pt 5d."], "values": {"filled_shells": {"Nb 4d": {"electrons_per_atom": 4.0, "centre_eV": -3.33, "lower_mark_eV": -5.9, "upper_mark_eV": -0.8}, "Rh 4d": {"electrons_per_atom": 8.2, "centre_eV": -2.9, "lower_mark_eV": -5.4, "upper_mark_eV": -0.7}, "Pt 5d": {"electrons_per_atom": 8.9, "centre_eV": -3.89, "lower_mark_eV": -6.0, "upper_mark_eV": -1.1}}, "states_at_the_fermi_level_per_eV_per_atom": 1.15, "mean_states_per_eV_per_atom_in_ranges_from_the_fermi_level": {"−1.5 to 0 eV": 1.08, "−0.3 to 0 eV": 1.11, "0 to 0.3 eV": 1.16, "0 to 1.5 eV": 0.78}, "shares_at_the_fermi_level_percent": {"Rh 4d": 68, "Pt 5d": 21, "Nb 4d": 5, "the rest": 6}, "states_at_the_fermi_level_per_eV_per_atom_of_its_element": {"Nb 4d": 0.43, "Rh 4d": 1.37, "Pt 5d": 0.85}}, "structure": {"cell": {"a": 5.265, "b": 6.507, "c": 7.051, "alpha": 64.94, "beta": 70.92, "gamma": 75.85}, "sites": [["Nb", "1a", 0, 0, 0], ["Nb", "1a", 0.19, 0.7647, 0.5509], ["Rh", "1a", 0.1435, 0.5781, 0.2961], ["Rh", "1a", 0.289, 0.1393, 0.5779], ["Rh", "1a", 0.484, 0.904, 0.123], ["Rh", "1a", 0.6167, 0.4812, 0.4133], ["Rh", "1a", 0.7158, 0.8616, 0.4289], ["Rh", "1a", 0.7749, 0.0567, 0.6861], ["Rh", "1a", 0.8627, 0.4326, 0.7136], ["Rh", "1a", 0.9079, 0.6317, 0.9786], ["Pt", "1a", 0.0524, 0.1908, 0.2651], ["Pt", "1a", 0.3312, 0.3377, 0.832], ["Pt", "1a", 0.4286, 0.7145, 0.867], ["Pt", "1a", 0.5807, 0.2891, 0.1454]], "relaxed_in": "r²SCAN", "starting_structure": "a calculated one from the Alexandria database"}, "ground_state": {"method": "r²SCAN", "program": "our DFT code", "energy_above_hull_meV_per_atom": 71, "magnetic_order": "none"}, "notes_on_the_results": {"notes": ["Within 1.5 eV of the Fermi level the density of states, per eV and atom and averaged over about 0.1 eV, is highest (1.16) at +0.05 eV. Within 1.5 eV of the Fermi level it is lowest (0.61) at the upper end of that range."]}, "run_times": {"this_property": ["Our DFT code, r²SCAN single point with density of states (14 atoms, 252 k-points, 1,573-point k-mesh for the density of states): 5.5 min on 16 vCPUs (Intel Xeon)."]}}